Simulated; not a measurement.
{"formula": "SrCaSeS", "space_group": "R3m", "property": "lattice thermal conductivity", "of": {"temperature_K": 300}, "method": {"name": "the phonons' Boltzmann equation with three-phonon, four-phonon and isotope scattering, and wave-like tunnelling between branches, on forces from r²SCAN+rVV10", "program": "The DFT code, phono3py 4.13 and FourPhonon 1.3, with our own scripts for the force constants", "known_error": "In our test of r²SCAN near 300 K on 44 crystals that are bonded in three dimensions, it lay typically 13% above single crystals' measured values and 50% above polycrystals', and one in ten was off by a factor of 2."}, "notes": ["Sr and Ca are ordered here on sites with like surroundings, over which a real sample may mix them at random. The conductivity is the ordered model's. Scattering by disorder is left out, so the disordered alloy's may be several times lower, above all where it mixes unlike masses.", "The conductivity is a mean over directions, for the perfect lattice as it is at 0 K, whether or not that survives to this temperature.", "The force constants were fitted to the forces in 150 randomly displaced supercells, with Born charges found by perturbation theory with r²SCAN.", "The strongest bonds set the cubic forces' share, which says little of a loosely held atom.", "The carriers' medians are weighted by the heat that each mode carries, and that of the free path needn't be the product of the other two. These medians follow whichever modes still carry the heat, so more scattering can raise them.", "Branches are counted from the lowest at each wavevector.", "The phonons' mesh has 3,249 wavevectors, and a listed mode's share of the heat is that of all its equivalent wavevectors together. The modes nearest Γ also stand for the longer waves that the mesh misses, so their shares, and those of the lowest frequencies, depend on the mesh.", "Tunnelling between branches is in the conductivity, and is left out of the shares of the heat and of the medians.", "The grains' walls are taken to scatter every phonon. The values by axis within one grain include tunnelling.", "Wavevectors q are in the reciprocal axes of the conventional cell.", "The remaining notes are on the crystal's structure and ground state.", "The gap in r²SCAN+rVV10 is typically 20 to 30% too narrow, by our tests."], "values": {"conductivity_W_per_m_K": 7.3, "conductivity_by_axis_W_per_m_K": {"a": 7.5, "b": 7.5, "c": 7.0}, "isotopically_pure_conductivity_W_per_m_K": 7.5, "conductivity_in_100_nm_grains_W_per_m_K": 4.9, "conductivity_by_axis_within_one_100_nm_grain_W_per_m_K": {"a": 5.2, "b": 5.2, "c": 4.3}, "frequency_below_which_heat_is_carried_in_100_nm_grains_cm-1": {"50%": 82, "90%": 152}, "percent_of_heat_by_the_lowest_three_branches_in_100_nm_grains": 73, "lattice_thermal_diffusivity_mm2_per_s": 5.0, "isochoric_heat_capacity_MJ_per_m3_K": 1.48, "heat_carriers": {"median_free_path_nm": 34, "median_speed_km_per_s": 2.4, "median_lifetime_ps": 12, "percent_of_heat_capacity_that_carries_half_the_heat": 3.2}, "frequency_below_which_heat_is_carried_cm-1": {"50%": 69, "90%": 138}, "percent_of_heat_by_frequency_cm-1": {"0 to 40": 22, "40 to 60": 19, "60 to 80": 19, "80 to 100": 17, "100 to 120": 7, "120 to 140": 6, "140 to 160": 3, "160 to 180": 2, "over 180": 4}, "percent_of_heat_by_branch": {"1": 37, "2": 23, "3": 21, "4": 6, "5": 5, "6": 2, "7 to 12": 6}, "modes_that_carry_the_most_heat": [{"branch": 1, "at": "q = (1/19, 1/19, 0)", "equivalent_wavevectors": 6, "frequency_cm-1": 23, "speed_km_per_s": 2.7, "lifetime_ps": 270, "percent_of_heat": 2.6}, {"branch": 3, "at": "q = (0, 0, 1/3)", "equivalent_wavevectors": 2, "frequency_cm-1": 27, "speed_km_per_s": 4.9, "lifetime_ps": 140, "percent_of_heat": 2.5}, {"branch": 1, "at": "q = (0, 1/19, 1/3)", "equivalent_wavevectors": 6, "frequency_cm-1": 20, "speed_km_per_s": 2.8, "lifetime_ps": 150, "percent_of_heat": 1.9}, {"branch": 1, "at": "q = (1/19, 1/19, 2/3)", "equivalent_wavevectors": 12, "frequency_cm-1": 37, "speed_km_per_s": 2.6, "lifetime_ps": 120, "percent_of_heat": 1.8}, {"branch": 3, "at": "q = (1/19, 0, 0)", "equivalent_wavevectors": 6, "frequency_cm-1": 25, "speed_km_per_s": 5.2, "lifetime_ps": 31, "percent_of_heat": 1.4}, {"branch": 1, "at": "q = (1/19, 0, 1/3)", "equivalent_wavevectors": 6, "frequency_cm-1": 20, "speed_km_per_s": 2.8, "lifetime_ps": 110, "percent_of_heat": 1.4}, {"branch": 2, "at": "q = (1/19, 0, 1/3)", "equivalent_wavevectors": 6, "frequency_cm-1": 20, "speed_km_per_s": 3.0, "lifetime_ps": 88, "percent_of_heat": 1.2}, {"branch": 1, "at": "q = (2/19, 1/19, 1/3)", "equivalent_wavevectors": 12, "frequency_cm-1": 37, "speed_km_per_s": 2.5, "lifetime_ps": 68, "percent_of_heat": 1.0}], "heat_capacity_weighted_anharmonic_linewidth_percent_of_frequency": 0.91, "cubic_forces_at_classical_thermal_displacements_percent_of_harmonic": 18, "four_phonon_percent_of_heat_carrying_phonons_scattering": 8, "tunnelling_percent_of_conductivity": 1}, "structure": {"cell": {"a": 4.212, "c": 20.676}, "sites": [["Sr", "3a", 0, 0, 0], ["Ca", "3a", 0, 0, 0.4944], ["Se", "3a", 0, 0, 0.2425], ["S", "3a", 0, 0, 0.7513]], "relaxed_in": "r²SCAN+rVV10", "starting_structure": "a calculated one from the Alexandria database"}, "ground_state": {"method": "r²SCAN+rVV10", "program": "dft", "energy_above_hull_meV_per_atom": 30, "magnetic_order": "none"}, "notes_on_the_results": {"notes": ["The conductivity would be 11% higher without four-phonon scattering, and 1% lower in the relaxation-time approximation.", "Our own correction for the longest sound waves, which phono3py's mesh samples poorly, gives 6% of the conductivity.", "By the fitted force constants, the lowest optical mode at Γ is 124 cm⁻¹, moving the atoms mostly perpendicular to c, with 57% of its kinetic energy on Sr, 25% on Se and 18% on Ca; and the lowest mode of the waves that double the cell, at q = (0, 0, 3/2), is 69 cm⁻¹, moving the atoms mostly perpendicular to c, with 57% of its kinetic energy on Sr and 38% on Se. A mode can be low because its atoms are heavy, so these shares needn't show which atom is held most loosely.", "A separate calculation of its harmonic spectrum, by frozen waves, found no imaginary mode at its own wavevectors."]}, "run_times": {"this_property": ["Drawing of randomly displaced supercells: 1 s on 4 vCPUs (Intel Xeon).", "r²SCAN+rVV10 single point, 58 runs: from 8 s (28 atoms, 12 k-points) to 23 s (32 atoms, 24 k-points) on 16 vCPUs, summing to 11 min.", "r²SCAN+rVV10 single point, 96 runs: from 9 s (16 atoms, 2×2×2 k-mesh) to 29 s (28 atoms, 8 k-points) on 4 vCPUs (AMD EPYC), summing to 26 min.", "r²SCAN DFPT permittivity and Born charges with their ground state (4 atoms, 108 k-points, further k-points of its own for the field's response): 21 s on 4 vCPUs (AMD EPYC).", "phono3py and FourPhonon, phonon Boltzmann transport with three-phonon scattering and randomly sampled four-phonon processes, after a fit of force constants to given forces (4 atoms, 3,249 three-phonon q-points): 2.4 min on 16 vCPUs (AMD EPYC).", "Together these used 5.2 vCPU-hours."]}}